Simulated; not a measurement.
{"formula": "LiAc2PuS5", "space_group": "Cmc2_1", "property": "Bader charges", "method": {"name": "r²SCAN, with Bader's analysis of the density", "program": "our DFT code", "known_error": "In our tests on over 100 crystals, our DFT code's and VASP's mean charges of an element differed by 0.01 e in the median, and by about 0.3 e at most, in perchlorates, where our DFT code's match a calculation with all the electrons."}, "notes": ["Sites are numbered by element in the order of the structure's list, and are given only where an element's atoms differ by 0.05 e or more.", "A Bader charge is not an oxidation state: in a salt it's usually smaller, and in an alloy it also counts how the atoms share the space.", "Our own script averages the atoms' charges, and gives any maximum of the density on a bond between two like atoms of a non-metal or metalloid to those atoms.", "The values leave out spin–orbit coupling.", "The remaining notes are on the crystal's structure and ground state.", "A partly filled 5f shell has several states in r²SCAN, and a calculation can end in one that is up to 0.1 eV per atom above the lowest, with another gap and another ranking of the magnetic orders.", "r²SCAN puts the filled 5f levels of plutonium too high and the empty ones too low, so the real gap may be much wider than r²SCAN's.", "The ground state's band edges weren't searched for again with spin–orbit coupling, so its gap with that may be too wide. The ground state's two gaps alone don't show whether spin–orbit coupling has inverted the bands.", "With spin–orbit coupling a gap in r²SCAN is usually too narrow, unless the bands are inverted, so it needn't be nearer the real one than the gap without.", "r²SCAN can choose the wrong magnetic order, or give one to a crystal that really has none."], "caution": "The crystal's structure or ground state is in some doubt; see the notes after the results.", "values": {"mean_charges_e": {"Li": 0.88, "Ac": 2.08, "Pu": 1.81, "S": -1.37}, "charges_of_unlike_sites_e": {"S1": -1.4, "S2": -1.41, "S3": -1.32, "S4": -1.31, "S5": -1.39}, "mean_basin_volumes_Å3": {"Li": 3.5, "Ac": 24.2, "Pu": 20.5, "S": 29.5}}, "structure": {"cell": {"a": 4.18, "b": 17.132, "c": 12.278}, "sites": [["Li", "4a", 0, 0.0138, 0], ["Ac", "4a", 0, 0.3773, 0.1805], ["Ac", "4a", 0, 0.3887, 0.7952], ["Pu", "4a", 0, 0.3039, 0.4792], ["S", "4a", 0, 0.0022, 0.1963], ["S", "4a", 0, 0.1382, 0.4808], ["S", "4a", 0, 0.1961, 0.1325], ["S", "4a", 0, 0.2088, 0.8254], ["S", "4a", 0, 0.4553, 0.4195]], "relaxed_in": "r²SCAN", "starting_structure": "a calculated one from the Alexandria database"}, "ground_state": {"method": "r²SCAN", "program": "our DFT code", "energy_above_hull_meV_per_atom": 15, "magnetic_order": "antiferromagnetic"}, "notes_on_the_results": {"notes": ["The remaining notes are on the crystal's structure and ground state.", "The ground state's moments on plutonium are the spins alone, without the orbital moments that spin–orbit coupling brings. The real moments on plutonium, and their order, may be quite different, or they may vanish."]}, "run_times": {"this_property": ["Our DFT code, r²SCAN single point with Bader charges (36 atoms, 48 k-points, spin-polarised): 21 min on 16 vCPUs (AMD EPYC)."]}}